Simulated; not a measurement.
{"formula": "KSr3Br7", "space_group": "C2/m", "property": "effective masses", "method": {"name": "r²SCAN+rVV10 without spin–orbit coupling or phonons, as the bare bands' conductivity masses, averaged over each edge's carriers at 300 K", "program": "The DFT code and BoltzTraP2 26.3.1", "known_error": "In our tests against HSE06 with spin–orbit coupling, r²SCAN's mean masses were 8% off for the electrons of 12 semiconductors and 13% off for the holes of nine, which were mostly too light."}, "notes": ["A carrier's mass is the harmonic mean over directions.", "The distance to the next band is the least at one k-point, among the states within 0.1 eV of the edge.", "The remaining notes are on the crystal's structure and ground state.", "The gap of a halide in r²SCAN+rVV10 is typically 25 to 35% too narrow, by our tests."], "structure": {"cell": {"a": 9.612, "b": 11.215, "c": 7.505, "beta": 110.08}, "sites": [["K", "2a", 0, 0, 0], ["Sr", "2b", 0, 0.5, 0], ["Sr", "4h", 0, 0.2708, 0.5], ["Br", "2c", 0, 0, 0.5], ["Br", "4i", 0.3439, 0, 0.2806], ["Br", "8j", 0.1723, 0.2899, 0.2247]], "relaxed_in": "r²SCAN+rVV10", "starting_structure": "a calculated one from the Alexandria database"}, "values": {"electron_mass_mₑ": 0.39, "electron_masses_by_direction_mₑ": {"at 3° from [10−1]": 0.36, "along b": 0.4, "at 12° from [101]": 0.41}, "electron_density_of_states_mass_mₑ": 0.38, "effective_density_of_conduction_states_at_300_K_per_cm3": 5.9e+18, "conduction_bottom_at": "Γ", "distance_to_the_next_conduction_band_eV": 1.04, "hole_mass_mₑ": 2.6, "hole_masses_by_direction_mₑ": {"along [101]": 1.0, "along b": 7.2, "at 15° from [10−1]": 31}, "hole_density_of_states_mass_mₑ": 4.3, "effective_density_of_valence_states_at_300_K_per_cm3": 2.2e+20, "valence_top_at": "Γ", "distance_to_the_next_valence_band_eV": 0.26}, "ground_state": {"method": "r²SCAN+rVV10", "program": "dft", "energy_above_hull_meV_per_atom": 64, "magnetic_order": "none"}, "run_times": {"this_property": ["r²SCAN+rVV10 single point with band energies, 6 runs (11 atoms, 3×3×3 k-mesh): from 8 s (bands at 52 k-points) to 24 s (bands at 320 k-points) on 16 vCPUs (Intel Xeon), summing to 86 s.", "BoltzTraP2, band interpolation and Boltzmann transport (11 atoms, 4 bands, 617 irreducible k-points): 18 s on 4 vCPUs (AMD EPYC).", "Together these used 24 vCPU-minutes."]}}